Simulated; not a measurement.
{"property": "capture of carriers at a defect's level", "host": "α-quartz SiO₂", "formula": "SiO2", "space_group": "P3_221", "defect": "As on a site of Si next to an interstitial F", "symbol": "As_Si–F_i", "level": "(0/-1)", "series": ["Capture at the levels of As_Si–F_i in α-quartz SiO₂", "Capture at the (0/-1) level of As_Si in α-quartz SiO₂, alone and with a neighbouring defect", "Capture at the (0/-1) level of F_i in α-quartz SiO₂, alone and with a neighbouring defect"], "method": "Every value is calculated by DFT, and not measured, in our plane-wave PAW DFT code. Each is under its method's name: the screened hybrid HSE06; DD-r²SCAN, which is r²SCAN with a share of 1/ε∞ = 0.417 of unscreened exact exchange; the middle-range hybrid HISS; or plain r²SCAN, whose gap is too narrow. The cell has 144 sites, on r²SCAN's lattice, with one mean-value k-point and smooth cutoffs centred on 510 eV (HSE06 and HISS) and 570 eV (DD-r²SCAN and r²SCAN). Each charge's start came from a search of many sites, shapes and spins in r²SCAN and HSE06, on an earlier build. HSE06 relaxed those starts. To find two states that a downhill path joins, one charge's structure is then given the other charge and relaxed. Each method relaxed both states at those spins, and followed each along the line through the minima, with closed shells kept unpolarised. Lower electronic states were searched for at both minima's structures, and not at the other points. The points take a looser SCF tolerance than the default, which moved a test's energy by under 0.2 meV. Where the carrier leaves its orbital on the defect, the difference of the two curves is extended as a straight line. Levels have Kumagai and Oba's correction (Phys. Rev. B 89, 195205), and count from that method's own band edges. The ions beyond the cell are added, as a second vibration that a point charge displaces, to the relaxation energies, Huang–Rhys factors, light, barriers and cross-sections. Cross-sections follow Alkauskas, Yan and Van de Walle (Phys. Rev. B 90, 075202), on each method's anharmonic curves. All take HSE06's electron–phonon coupling with the bands within 26 meV of the edge, uncorrected for the cell's charge, and a point charge's Sommerfeld factor at HSE06's harmonic mean mass. That analysis is by our own code. There is no spin–orbit coupling, dispersion term, vibrational entropy or narrowing of the gap by vibrations.", "lab_check": {"result": "This kind missed most of the marks that were set before it was compared with measurements. Only its levels passed. The figures are HSE06's, mostly for Si, Ge and GaN, and no gate oxide or silicon nitride was checked.", "levels": "Passed in HSE06 and DD-r²SCAN, and missed in the other two. 55 of 57 were found, and missed by 0.13 eV on average (10% of the gap), and by up to 0.67. DD-r²SCAN's missed by 0.13, HISS's by 0.18 and r²SCAN's by 0.28. Differences within a host missed by 0.14 eV, which is 90% of their mean size, though those over 0.2 eV had the right sign in 93% of pairs. The only three in oxides (Ga₂O₃ and ZnO) were all about 0.4 eV too shallow (34 to 71% of their depth). HSE06's gaps of GaN and AlN are 8% too narrow, and the other hybrids' 5 to 16% too wide. Oxides' gaps may be further off.", "relaxation_energies": "Missed. 20 were too large by 0.17 eV on average (53% of the measured mean), as an offset and not a factor, and the other hybrids' were larger still. In GaN about 0.07 eV of that comes from how the measured ones are defined. Changes within a host were good to 28%, and those over 0.1 eV had the right sign in 96% of pairs. Ten phonon energies were 37% too low, largely as they leave out the ions beyond the cell.", "light": "Missed. All 16 energies were too low, by 0.45 eV on average (17%; DD-r²SCAN's missed by 12% and HISS's by 11%) and by up to 1.3 in ZnO, though changes over 0.2 eV within a host all had the right sign. Ten widths in GaN were within 11% on average, but their order was unreliable.", "cross_sections": "Missed badly. 30 of 44 got a value. The 16 that release under three times their relaxation energy were off by a median factor of 10, and by up to 10⁵. The other 14 were off by a median factor of about 6,000, and by up to 10¹⁰ or more, nearly all too low, as were all 7 at attractive centres.", "barriers": "Missed. The cross-sections' own had a value for only 11, which missed by 0.02 eV on average, or as much as their size. Of the 16 classical barriers on the curves, 8 were under 0.1 eV, and the rest were 0.12 to 2.3 eV. So a high barrier or a small cross-section here doesn't show that the real capture is slow."}, "known_error": "A random sample, of 69 levels of 25 defects, was repeated in HSE06 in a cell about twice as large, at one k-point. In gaps over 2 eV the levels moved by 0.3% of the gap on average, the relaxation energies by 1.5% of their mean and the barriers by 5% of theirs. In narrower gaps those were 1.3%, 7% and 27%, the last mostly in a few cases. Cross-sections typically moved under twofold, but at worst by over 10⁵ (in Ge). By the later, fuller set of those repeats, about one in nine distances between the minima, and one in seven Huang–Rhys factors, moved by 10% or more. Searching 26 crossings in all coordinates changed their barriers by about 20% of their mean, and lowered 5 by over 0.1 eV. In a small cell, VASP's HSE06 repeated 172 sums of the two relaxation energies to 0.3% of their mean in the wider gaps, and to 0.5% in the narrower. In one more it ended in another electronic state, and was 55% higher. A barrier that rests on an extended curve is rough. Searching 61 defects again, with three times the random moves, found a lower state at 7 of their 183 stable charges (4%).", "definitions": "Q is the mass-weighted distance along the straight line from the higher charge's minimum (x = 0) to the lower's (x = 1). A charge's relaxation energy is its energy at the other's structure above its own minimum. Its phonon energy is from the cell's curvature along Q about that minimum, and its Huang–Rhys factor counts the phonons in its relaxation. A barrier on the curves is the least classical energy at which the two states meet, with the carrier at its band's edge. Tunnelling or a crossing off the line can make a real activation energy far lower, and a repulsive centre's field adds to it. Marcus's is (released − λ)²/4λ, for the mean relaxation energy λ, where the two are within twofold. A capture is inverted if it releases more than the final charge's relaxation energy. Light's energies are vertical ones, between the level and that band's edge. They're given where they lie in the gap and both charges keep the carrier on the defect, and don't show that it glows. A width is at half height, for a Gaussian. It takes one vibration along the line for all those in the cell, and so is narrower than they would give wherever soft and stiff ones both take part. A cross-section is for direct capture by many phonons alone, into one final structure, and is the coefficient over √(3kT/m), with the density-of-states mass. It leaves out capture through excited or hydrogen-like states, other vibrations, Auger capture and light, so a real one can be far larger. The carrier is taken to be in its band, though many oxides trap holes by themselves. A host's atom between the sites, with an empty site beside it, has sometimes just swung aside by about 1 Å, with its bonds whole. A small v is a vacancy.", "notes_with_values_in_HSE06_unless_they_name_another_method": ["Some of these results are doubtful; see the notes after them."], "band_gap_eV": {"HSE06": 7.82, "DD-r²SCAN": 10.58, "HISS": 8.97, "r²SCAN": 6.61}, "level_above_valence_band_eV": {"HSE06": 5.68, "DD-r²SCAN": 7.56, "HISS": 6.57, "r²SCAN": 4.63}, "distance_between_the_minima_u½Å": {"HSE06": 4.63, "DD-r²SCAN": 5.31, "HISS": 5.09, "r²SCAN": 4.39}, "longest_move_of_an_atom_Å": {"HSE06": 0.36, "DD-r²SCAN": 0.45, "HISS": 0.41, "r²SCAN": 0.32}, "part_of_each_relaxation_energy_from_ions_beyond_the_cell_eV": 0.33, "states": [{"charge": 0, "net_spin_μB": 0, "structure_in_HSE06": "One As lies on a 4-fold site of Si, with 4 O at 1.70 to 1.75 Å and 1 F at 1.76 Å. One F lies between the sites, with 1 As at 1.76 Å, 7 O at 2.32 to 2.73 Å and 2 Si at 2.85 to 2.89 Å. Those two atoms are 1.76 Å apart.", "relaxation_energy_eV": {"HSE06": 2.22, "DD-r²SCAN": 2.49, "HISS": 2.44, "r²SCAN": 2.08}, "phonon_energy_meV": {"HSE06": 26, "DD-r²SCAN": 24, "HISS": 25, "r²SCAN": 27}, "Huang_Rhys_factor": {"HSE06": 74.0, "DD-r²SCAN": 93.0, "HISS": 88.0, "r²SCAN": 66.0}}, {"charge": -1, "net_spin_μB": 1, "structure_in_HSE06": "One As lies 0.35 Å from a 4-fold site of Si, with 4 O at 1.77 to 1.87 Å and 1 F at 1.83 Å. One F lies between the sites, with 1 As at 1.83 Å, 8 O at 2.51 to 3.03 Å and 3 Si at 2.76 to 3.15 Å. Those two atoms are 1.83 Å apart. Only an atom's twelve nearest neighbours are counted, and others may be as near as the last.", "relaxation_is_a_rough_one_from_an_extended_curve_in": "r²SCAN", "relaxation_energy_eV": {"HSE06": 2.4, "DD-r²SCAN": 3.01, "HISS": 2.82, "r²SCAN": 2.35}, "phonon_energy_meV": {"HSE06": 32, "DD-r²SCAN": 33, "HISS": 33, "r²SCAN": 32}, "Huang_Rhys_factor": {"HSE06": 67.0, "DD-r²SCAN": 85.0, "HISS": 79.0, "r²SCAN": 66.0}}], "electron_capture": {"reaction": "As_Si–F_i(0) + e⁻ → As_Si–F_i(-1)", "centre": "neutral", "energy_released_eV": {"HSE06": 2.14, "DD-r²SCAN": 3.02, "HISS": 2.41, "r²SCAN": 1.98}, "barrier_rests_on_an_extended_curve_in": "HSE06, DD-r²SCAN, HISS and r²SCAN", "barrier_on_the_curves_eV": {"HSE06": 0.02, "DD-r²SCAN": 0.0, "HISS": 0.03, "r²SCAN": 0.02}, "Marcus's_barrier_eV": {"HSE06": 0.0, "DD-r²SCAN": 0.01, "HISS": 0.0, "r²SCAN": 0.01}, "absorbed_light_that_frees_the_carrier_eV": {"HSE06": 4.37, "DD-r²SCAN": 5.51, "HISS": 4.85, "r²SCAN": 4.05}, "doubts_on_the_cross_section": "A value over 8.7e-14 cm² passes what s-wave scattering allows at 300 K, so it only shows that the capture is very fast.", "direct_multiphonon_cross_section_at_300_K_cm²": {"HSE06": 4.7e-14, "DD-r²SCAN": 8.9e-14, "HISS": 3.2e-14, "r²SCAN": 4.7e-14}, "its_range_among_the_hybrids_in_decades": 0.4, "in_HSE06": {"coupling_eV_per_u½Å": 0.063, "coupling_taken_at": "As_Si–F_i(-1)", "Sommerfeld_factor_at_300_K": 1.0, "coefficient_at_300_K_cm³_per_s": 7.8e-07, "cross_section_cm²": {"150 K": 6.6e-14, "450 K": 3.7e-14}, "its_activation_energy_near_300_K_eV": -0.01}}, "hole_capture": {"reaction": "As_Si–F_i(-1) + h⁺ → As_Si–F_i(0)", "centre": "attractive", "energy_released_eV": {"HSE06": 5.68, "DD-r²SCAN": 7.56, "HISS": 6.57, "r²SCAN": 4.63}, "barrier_on_the_curves_eV": {"DD-r²SCAN": "over 2.5", "HISS": "over 2.5"}, "Marcus's_barrier_eV": {"HSE06": 1.22, "DD-r²SCAN": 2.1, "HISS": 1.48, "r²SCAN": 0.66}, "emitted_light_eV": {"HSE06": 3.46, "DD-r²SCAN": 5.07, "HISS": 4.13, "r²SCAN": 2.55}, "its_width_at_0_K_eV": {"HSE06": 0.69, "DD-r²SCAN": 0.7, "HISS": 0.7, "r²SCAN": 0.67}, "absorbed_light_that_frees_the_carrier_eV": {"DD-r²SCAN": 10.57}, "doubts_on_the_cross_section": "An attractive centre often captures much faster through its hydrogen-like states.", "direct_multiphonon_cross_section_at_300_K_cm²": {"HSE06": "under 1e-24", "DD-r²SCAN": "under 1e-24", "HISS": "under 1e-24", "r²SCAN": 3.8e-23}, "in_HSE06": {"coupling_eV_per_u½Å": 0.015, "coupling_taken_at": "As_Si–F_i(-1)", "Sommerfeld_factor_at_300_K": 63.0}}, "agreement_between_methods": {"the_level_lies": {"in the gap's upper half": "HSE06, DD-r²SCAN, HISS and r²SCAN"}, "the_lower_barrier_on_the_curves_is": {"the electron's": "HSE06, DD-r²SCAN, HISS and r²SCAN"}, "the_electron's_capture_is": {"not inverted": "HSE06, HISS and r²SCAN", "inverted": "DD-r²SCAN"}, "the_hole's_capture_is": {"inverted": "HSE06, DD-r²SCAN, HISS and r²SCAN"}, "range_of_λ_among_the_hybrids_as_percent_of_its_mean": 17}, "atoms_in_HSE06": {"orbital_that_takes_the_carrier": "By Löwdin's projections at x = 0.5 and one k-point, which can make like atoms differ, it has 47% on As1 (mostly s), 13% on O2 (mostly p), 12% on O3 (mostly p), 10% on O4 (mostly p) and 6% on F1 (mostly p), and 1% on the half of the atoms that is furthest from the defect.", "columns": "atom | place at x = 0, in Å from the defect's middle | move to x = 1, in Å | moments at x = 0 and 1, in μB | Bader charges likewise", "nearest_atoms": ["As1 | 0.72 0.38 0.33 | 0.06 -0.24 0.07 | 0.00 0.41 | 3.14 2.49", "F1 | -0.72 -0.38 -0.33 | -0.12 -0.14 0.17 | 0.00 0.08 | -0.74 -0.76", "O1 | 0.35 1.93 -0.26 | 0.03 -0.18 0.07 | 0.00 0.00 | -1.44 -1.48", "O2 | 1.52 -0.46 -0.92 | -0.11 0.09 -0.33 | 0.00 0.15 | -1.45 -1.46", "O3 | 0.01 0.10 1.87 | -0.03 0.28 0.17 | 0.00 0.12 | -1.43 -1.47", "O4 | 2.24 0.80 1.08 | 0.18 -0.03 -0.07 | 0.00 0.13 | -1.46 -1.47", "Si1 | -1.57 0.25 2.32 | -0.02 0.12 0.03 | 0.00 0.01 | 3.34 3.33"]}, "curves_in_HSE06": {"columns": "x | Q in u½Å | the cell's energy in eV above its own minimum, of As_Si–F_i(0) | of As_Si–F_i(-1). Brackets mark a point that the curve leaves out, as one charge's electrons are changing their state there or before it, and a dash one that wasn't obtained.", "points": ["-1.22 | -5.66 | 2.606 | –", "-0.90 | -4.16 | 1.404 | –", "-0.59 | -2.71 | 0.597 | (3.176)", "-0.28 | -1.28 | 0.134 | (2.623)", "0.00 | 0.00 | 0.000 | (2.071)", "0.25 | 1.16 | 0.113 | 1.345", "0.50 | 2.31 | 0.461 | 0.643", "0.75 | 3.47 | 1.054 | 0.166", "1.00 | 4.63 | 1.888 | 0.000", "1.23 | 5.70 | 2.859 | 0.142", "1.48 | 6.83 | 4.072 | 0.591", "1.74 | 8.05 | 5.542 | 1.380", "2.03 | 9.41 | 7.309 | 2.567"]}, "host_crystal": {"primitive_cell_Å": ["4.9192 0.0000 0.0000", "-2.4596 4.2602 0.0000", "0.0000 0.0000 5.4160"], "supercell_matrix": [[-2, 1, 0], [-2, -3, 0], [2, 1, 2]], "nearest_image_Å": 13, "means_over_directions_in_r²SCAN": {"optical_permittivity": 2.4, "static_permittivity": 4.5, "mean_longitudinal_optical_phonon_meV": 124}, "masses_of_one_band_and_valley_in_HSE06": {"electron": {"density_of_states": 0.49, "harmonic_mean": 0.49}, "hole": {"density_of_states": 4.2, "harmonic_mean": 3.0}}}, "notes_on_the_results": {"notes_with_values_in_HSE06_unless_they_name_another_method": ["As_Si–F_i(-1) is never the lowest charge (a negative U), by at least 0.15 eV: 0 and -2 are equal at 5.55 eV from the valence band's edge.", "In HSE06, DD-r²SCAN and HISS the carrier changes its orbital on the defect between the minima. The curves keep to one orbital, so barriers beyond that change are less sure.", "A level that involves a strongly relaxed state can depend on the cell. "]}, "run_times": ["HSE06 relaxation and search for lower electronic states in our DFT code, 3 runs (145 atoms): 19 to 25 s each on one H100.", "HSE06 in our DFT code: both charges' relaxations, the points of both curves, and the searches for lower electronic states (145 atoms): 146 s on one H100.", "HSE06 relaxation of the perfect supercell, and band edges in the primitive cell, in our DFT code (144 atoms): 15 s on one H200.", "HSE06 electron–phonon couplings with the band edges in our DFT code (145 atoms): 100 s on one H100.", "DD-r²SCAN in our DFT code: both charges' relaxations, the points of both curves, and the searches for lower electronic states (145 atoms): 175 s on one H100.", "DD-r²SCAN relaxation of the perfect supercell, and band edges in the primitive cell, in our DFT code (144 atoms): 16 s on one H200.", "HISS in our DFT code: both charges' relaxations, the points of both curves, and the searches for lower electronic states (145 atoms): 234 s on one H100.", "HISS relaxation of the perfect supercell, and band edges in the primitive cell, in our DFT code (144 atoms): 24 s on one H200.", "r²SCAN in our DFT code: both charges' relaxations, the points of both curves, and the searches for lower electronic states (145 atoms): 533 s on 32 vCPUs (Intel Xeon 6975P-C).", "r²SCAN relaxation of the perfect supercell, and band edges in the primitive cell, in our DFT code (144 atoms): 10 s on 32 vCPUs (AMD EPYC)."]}